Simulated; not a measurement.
{"material": "amorphous SiO₂/largely crystalline HfO₂ with an oxide layer of 75% P and 25% Sr", "family": "dipole layers between amorphous silica and largely crystalline hafnia", "design": {"dopant": "Sr", "codopant": "P", "share": 75}, "added_cations_1e14_per_cm2": {"P": 5.44, "Sr": 1.81}, "method": "Learned potentials made this structure. NEP89 quenched the two films, and PET-MAD relaxed them, and then, with every mass set to 25 u, melted the middle of the stack at 5000 K, held it at 3200 K for 4.5 ps, cooled it to 1400 K in 9 ps and then to 100 K, and relaxed it. r²SCAN at 500 eV (PAW, Γ point, dipole correction) then relaxed it for up to 12 steps, towards 0.12 eV/Å. Atoms tagged 0 stayed where the potentials put them, and those tagged 2 moved as one body. The undoped stacks' and crystalline oxides' values were calculated beforehand in the DFT code, with the same PAW files. A threshold shift is the vacuum step of a blank, which is the same stack with a layer of HfO₂, less this stack's. In trials with P alone, no chain of bonds joined the silica to the hafnia in 3 of 16 cells. The shift of such a cell is that of two separate faces with the oxide between them, and not of a bonded gate stack.", "check_against_measurements": "This method missed its check: for six elements, differences between mean shifts were 0.32 V off, where 0.25 was allowed and predicting no change gives 0.44. That supports a large change's direction, and not its size. The other quantities are unchecked. No measured shift was compared for P. Measured with Sr alone, in other stacks: the most negative of five caps of unknown dose (Kirsch et al., Applied Physics Letters, 2008), whose shifts were 0.25 to 0.6 V in size (Sivasubramani et al., VLSI Symposium 2007).", "limits": "There is no silicon channel, gate metal or fixed charge, and the layer was put at the interface by hand. The potentials have no explicit long-range electrostatics. PET-MAD's energies favour large dipoles more than r²SCAN's do, so it probably exaggerates differences between layers. The slab's free faces can set its gap. The melt's height is fixed by an assumed volume for each oxide, which the added thickness mostly repeats.", "note": "This is one small glass. Its step scatters from glass to glass by 0.6 to 1.2 V, depending on the layer, so only the mean of many is a prediction. A state's shares are as the DFT code divides it among the atoms, and another division would give other shares.", "zero_of_the_shifts": "The blank only adds HfO₂ to HfO₂, which should shift nothing, yet its vacuum step lies 0.26 ± 0.05 V from that of the stack with no layer, for an unknown cause. So the zero of these shifts is unsure by about that much, and those from the blank were mostly more negative than the measured ones.", "threshold_shift_of_all_cells_V": {"mean": -0.526, "standard_error": 0.096, "cells": 126, "mean_from_the_stack_with_no_layer": -0.262}, "r2SCAN": {"vacuum_step_hafnia_less_silica_eV": 0.102, "slab_gap_eV": 3.767, "highest_filled_state_shares": {"O": 0.94, "Si": 0.0, "Hf": 0.06, "P": 0.0, "Sr": 0.0}, "lowest_empty_state_shares": {"O": 0.72, "Si": 0.25, "Hf": 0.0, "P": 0.02, "Sr": 0.01}, "threshold_shift_V": -1.763, "largest_force_left_eV_per_angstrom": 0.119, "dopants": {"P": {"effective_coordination_number": 3.9, "oxygen_bond_angstrom": 1.537, "share_of_its_oxygens_on_Si": 0.25, "share_of_its_oxygens_on_Hf": 0.5}, "Sr": {"effective_coordination_number": 6.05, "oxygen_bond_angstrom": 2.607, "share_of_its_oxygens_on_Si": 0.0, "share_of_its_oxygens_on_Hf": 0.54}}, "Si_O_Si_bridges": 45, "oxygens_on_one_Si": 6, "O_O_bonds": 0}, "structure_from_the_learned_potentials": {"cell_angstrom": [10.5, 10.5, 30.0], "elements": "O O O O O O Si O O O O Si O Si O O O O O O Si Si O O O Si O O Si Si O O Si O O O Si Si O O O Si O Si O Si O O O O O Si Si Si O O Si Si O Si O Si O Si O O O Si O O O Si O Hf Hf O O Hf O Hf Hf O O Hf O O Hf O O O O O Hf Hf Hf O O O O O O Hf O Hf O O O Hf O Hf O Hf Hf Hf O O Hf O O O O O O Hf O O O O O O O O Hf O O O Hf Hf O O Hf Hf O O P P O Sr O O O P O Sr O P O O O O O O O O P O O O P", "tags": "0111001010010010101010111001010000101100101101000110011100100100110111011222112211222222211111112221222212221112211111212111122211211221212221111111111111111111111111111", "positions_angstrom": [[5.513, 0.102, 5.519], [9.536, 0.64, 9.766], [0.312, 6.528, 12.11], [6.358, 7.016, 10.195], [1.048, 9.253, 6.282], [4.401, 6.578, 8.407], [4.319, 3.375, 9.626], [0.268, 1.223, 5.477], [5.687, 0.356, 12.388], [9.171, 1.807, 7.464], [7.974, 6.078, 5.349], [5.861, 1.37, 11.138], [6.774, 4.021, 6.328], [9.333, 6.546, 8.091], [8.078, 10.027, 11.919], [2.059, 8.61, 8.596], [10.012, 8.736, 10.676], [5.366, 3.629, 8.409], [9.498, 6.422, 9.696], [2.837, 3.448, 8.969], [5.179, 7.658, 9.314], [8.251, 4.642, 6.128], [4.279, 4.394, 10.927], [8.41, 7.165, 11.976], [2.425, 3.348, 17.658], [6.03, 10.327, 8.533], [4.247, 4.987, 6.365], [6.509, 0.45, 9.953], [10.263, 1.562, 8.616], [2.587, 8.518, 10.109], [8.074, 7.434, 7.536], [4.642, 2.486, 6.11], [9.298, 1.867, 5.844], [9.106, 3.44, 5.406], [0.012, 0.36, 12.129], [2.879, 0.58, 6.018], [6.766, 9.698, 12.839], [1.726, 5.922, 11.624], [4.71, 0.629, 7.992], [7.489, 8.835, 5.422], [3.027, 1.84, 15.279], [4.408, 0.924, 6.402], [2.195, 7.029, 10.574], [1.566, 0.562, 11.758], [7.22, 0.104, 7.479], [3.837, 4.32, 12.498], [5.75, 8.758, 8.296], [9.016, 5.047, 7.517], [2.831, 7.26, 6.462], [1.78, 1.864, 10.836], [2.125, 9.747, 11.03], [1.318, 0.357, 6.398], [1.547, 7.996, 7.188], [1.562, 3.221, 9.98], [2.913, 5.644, 12.735], [1.421, 4.498, 10.94], [7.268, 7.373, 6.103], [4.265, 6.544, 6.785], [6.196, 8.171, 12.556], [5.257, 3.793, 6.797], [1.049, 0.831, 7.935], [6.862, 6.932, 11.721], [5.643, 7.14, 6.143], [7.098, 10.354, 5.867], [4.55, 1.969, 10.426], [4.197, 8.52, 10.258], [0.276, 7.023, 7.471], [9.463, 10.207, 11.095], [6.701, 5.32, 11.998], [0.195, 3.012, 9.177], [8.124, 0.929, 5.205], [9.734, 7.2, 11.093], [3.993, 7.534, 18.829], [0.434, 1.859, 24.364], [0.435, 7.114, 24.362], [5.687, 3.012, 24.785], [2.286, 0.778, 13.196], [2.443, 3.333, 19.712], [9.188, 8.263, 24.787], [9.185, 9.699, 23.258], [0.558, 0.579, 20.644], [5.567, 7.283, 20.937], [2.179, 8.261, 24.788], [7.434, 7.115, 24.367], [7.434, 0.61, 22.778], [3.934, 0.609, 22.775], [2.184, 4.448, 23.265], [5.685, 8.263, 24.795], [9.185, 5.821, 24.736], [2.144, 1.98, 21.255], [5.873, 6.99, 16.97], [0.511, 5.417, 16.37], [7.311, 6.426, 20.79], [1.92, 1.504, 17.042], [5.577, 8.743, 18.217], [6.114, 4.603, 21.02], [7.438, 3.336, 22.971], [3.934, 5.861, 22.78], [0.438, 5.852, 22.783], [9.165, 7.134, 20.996], [0.436, 3.326, 22.973], [3.934, 7.112, 24.367], [5.682, 0.572, 24.732], [2.183, 9.696, 23.257], [2.233, 9.824, 20.988], [0.434, 8.576, 22.964], [2.187, 5.819, 24.737], [5.686, 4.452, 23.261], [10.183, 7.862, 16.541], [3.799, 0.668, 20.647], [4.046, 10.009, 18.904], [5.684, 9.7, 23.263], [9.188, 4.45, 23.264], [5.975, 3.539, 19.365], [4.326, 2.393, 19.754], [7.227, 6.109, 18.811], [2.323, 8.82, 18.862], [9.259, 10.1, 21.191], [2.182, 3.008, 24.793], [8.361, 9.914, 16.518], [3.935, 3.334, 22.976], [0.271, 9.586, 19.093], [2.14, 4.858, 21.133], [3.781, 6.362, 20.6], [3.977, 4.833, 19.356], [9.183, 0.569, 24.731], [3.935, 8.583, 22.978], [0.434, 0.602, 22.779], [6.823, 1.782, 19.686], [7.135, 9.204, 19.251], [7.433, 5.862, 22.783], [9.13, 4.504, 21.035], [10.261, 9.789, 17.198], [9.185, 3.011, 24.79], [5.683, 5.821, 24.735], [10.498, 1.304, 16.804], [7.435, 1.866, 24.36], [0.282, 6.119, 20.557], [7.434, 8.583, 22.976], [2.183, 0.567, 24.729], [3.933, 1.862, 24.361], [7.412, 0.184, 20.579], [5.558, 10.203, 21.208], [7.919, 5.538, 16.392], [9.431, 3.498, 19.843], [7.12, 0.028, 15.852], [0.345, 3.996, 19.441], [9.176, 3.475, 15.83], [3.001, 3.064, 13.036], [1.859, 7.21, 17.505], [6.628, 2.773, 11.697], [0.412, 6.664, 17.2], [1.842, 9.895, 17.054], [3.501, 5.441, 17.012], [9.582, 2.05, 20.335], [6.809, 5.795, 17.341], [7.209, 1.505, 15.719], [1.865, 1.24, 19.049], [5.886, 9.952, 16.603], [5.214, 4.096, 13.384], [1.93, 7.306, 20.334], [10.297, 6.449, 18.604], [0.846, 2.644, 14.289], [7.055, 9.814, 14.41], [6.667, 3.956, 12.767], [7.743, 3.777, 13.737], [5.905, 4.501, 17.491], [8.354, 3.657, 18.804], [2.213, 2.124, 14.026]]}, "structure_after_r2SCAN": {"cell_angstrom": [10.5, 10.5, 30.0], "elements": "O O O O O O Si O O O O Si O Si O O O O O O Si Si O O O Si O O Si Si O O Si O O O Si Si O O O Si O Si O Si O O O O O Si Si Si O O Si Si O Si O Si O Si O O O Si O O O Si O Hf Hf O O Hf O Hf Hf O O Hf O O Hf O O O O O Hf Hf Hf O O O O O O Hf O Hf O O O Hf O Hf O Hf Hf Hf O O Hf O O O O O O Hf O O O O O O O O Hf O O O Hf Hf O O Hf Hf O O P P O Sr O O O P O Sr O P O O O O O O O O P O O O P", "tags": "0111001010010010101010111001010000101100101101000110011100100100110111011222112211222222211111112221222212221112211111212111122211211221212221111111111111111111111111111", "positions_angstrom": [[5.513, 0.102, 5.519], [9.545, 0.635, 9.751], [0.34, 6.515, 12.085], [6.395, 7.02, 10.172], [1.048, 9.253, 6.282], [4.401, 6.578, 8.407], [4.322, 3.385, 9.621], [0.268, 1.223, 5.477], [5.696, 0.356, 12.357], [9.171, 1.807, 7.464], [7.974, 6.078, 5.349], [5.86, 1.391, 11.128], [6.774, 4.021, 6.328], [9.333, 6.546, 8.091], [8.069, 10.007, 11.827], [2.059, 8.61, 8.596], [10.034, 8.721, 10.635], [5.366, 3.629, 8.409], [9.494, 6.41, 9.69], [2.837, 3.448, 8.969], [5.195, 7.649, 9.317], [8.251, 4.642, 6.128], [4.339, 4.445, 10.878], [8.441, 7.19, 11.976], [2.585, 3.257, 17.459], [6.03, 10.327, 8.533], [4.247, 4.987, 6.365], [6.504, 0.482, 9.931], [10.263, 1.562, 8.616], [2.592, 8.462, 10.105], [8.074, 7.434, 7.536], [4.642, 2.486, 6.11], [9.298, 1.867, 5.844], [9.106, 3.44, 5.406], [0.022, 0.321, 12.119], [2.879, 0.58, 6.018], [6.783, 9.699, 12.791], [1.742, 5.877, 11.616], [4.71, 0.629, 7.992], [7.489, 8.835, 5.422], [3.241, 1.816, 15.112], [4.408, 0.924, 6.402], [2.222, 6.952, 10.528], [1.574, 0.51, 11.723], [7.22, 0.104, 7.479], [3.908, 4.328, 12.446], [5.75, 8.758, 8.296], [9.016, 5.047, 7.517], [2.831, 7.26, 6.462], [1.762, 1.787, 10.759], [2.106, 9.67, 11.028], [1.318, 0.357, 6.398], [1.547, 7.996, 7.188], [1.563, 3.185, 9.974], [2.931, 5.605, 12.727], [1.432, 4.441, 10.961], [7.268, 7.373, 6.103], [4.265, 6.544, 6.785], [6.206, 8.172, 12.519], [5.257, 3.793, 6.797], [1.049, 0.831, 7.935], [6.898, 6.938, 11.706], [5.643, 7.14, 6.143], [7.098, 10.354, 5.867], [4.539, 1.982, 10.422], [4.202, 8.488, 10.263], [0.276, 7.023, 7.471], [9.476, 10.187, 11.07], [6.773, 5.321, 11.947], [0.194, 3.017, 9.161], [8.124, 0.929, 5.205], [9.754, 7.195, 11.084], [4.105, 7.425, 18.658], [0.57, 1.707, 24.144], [0.57, 6.962, 24.142], [5.823, 2.86, 24.566], [2.373, 0.724, 13.107], [2.604, 3.226, 19.511], [9.324, 8.111, 24.567], [9.321, 9.546, 23.038], [0.683, 0.471, 20.443], [5.706, 7.151, 20.728], [2.315, 8.109, 24.568], [7.57, 6.963, 24.147], [7.57, 0.457, 22.558], [4.069, 0.457, 22.555], [2.32, 4.296, 23.045], [5.821, 8.111, 24.575], [9.321, 5.669, 24.516], [2.292, 1.867, 21.054], [5.976, 6.896, 16.804], [0.635, 5.349, 16.151], [7.443, 6.284, 20.592], [2.088, 1.403, 16.869], [5.7, 8.633, 18.078], [6.255, 4.445, 20.806], [7.574, 3.184, 22.751], [4.07, 5.708, 22.56], [0.573, 5.7, 22.563], [9.297, 6.996, 20.786], [0.572, 3.174, 22.753], [4.07, 6.959, 24.147], [5.817, 0.419, 24.512], [2.319, 9.544, 23.037], [2.37, 9.709, 20.751], [0.57, 8.424, 22.744], [2.323, 5.667, 24.517], [5.822, 4.3, 23.041], [10.334, 7.796, 16.322], [3.938, 0.56, 20.446], [4.173, 9.908, 18.699], [5.82, 9.548, 23.043], [9.324, 4.298, 23.044], [6.1, 3.434, 19.132], [4.478, 2.282, 19.549], [7.307, 5.912, 18.62], [2.457, 8.718, 18.685], [9.396, 9.994, 20.971], [2.318, 2.856, 24.573], [8.492, 9.894, 16.398], [4.071, 3.182, 22.756], [0.405, 9.495, 18.877], [2.291, 4.744, 20.919], [3.901, 6.24, 20.409], [4.132, 4.733, 19.146], [9.319, 0.417, 24.511], [4.071, 8.431, 22.758], [0.57, 0.45, 22.559], [6.989, 1.7, 19.486], [7.286, 9.076, 19.062], [7.569, 5.71, 22.563], [9.23, 4.356, 20.778], [10.42, 9.71, 16.995], [9.321, 2.859, 24.57], [5.818, 5.669, 24.515], [10.678, 1.231, 16.596], [7.571, 1.713, 24.14], [0.414, 6.001, 20.347], [7.569, 8.431, 22.756], [2.319, 0.414, 24.509], [4.069, 1.709, 24.141], [7.549, 0.082, 20.371], [5.699, 10.088, 20.983], [8.034, 5.509, 16.184], [9.593, 3.387, 19.581], [7.235, 0.015, 15.787], [0.51, 3.91, 19.228], [9.288, 3.41, 15.816], [3.159, 2.977, 12.852], [1.978, 7.116, 17.324], [6.624, 2.791, 11.669], [0.533, 6.586, 16.996], [1.993, 9.796, 16.848], [3.625, 5.364, 16.828], [9.753, 1.94, 20.066], [6.908, 5.685, 17.129], [7.296, 1.493, 15.678], [2.012, 1.151, 18.852], [6.01, 9.907, 16.511], [5.271, 4.175, 13.364], [2.044, 7.188, 20.141], [10.404, 6.362, 18.387], [1.03, 2.656, 14.157], [7.161, 9.836, 14.327], [6.718, 3.974, 12.742], [7.805, 3.757, 13.682], [6.021, 4.38, 17.215], [8.573, 3.531, 18.482], [2.374, 2.091, 13.904]]}, "run_times": ["melt and quench of 2 cells with the learned potential PET-MAD, 64 runs (169 atoms): 3,320 to 8,867 s each on 4 vCPUs (AMD EPYC).", "r²SCAN relaxation, 127 runs (169 atoms): 142 to 1,340 s each on 16 vCPUs (AMD EPYC, Intel Xeon).", "HSE06 single point, 4 runs (169 atoms): 420 to 1,516 s each on 16 vCPUs (AMD EPYC, Intel Xeon)."]}